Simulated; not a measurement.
{"formula": "Zr3Ni6Si2", "space_group": "Im-3m", "property": "plasma frequency and Fermi velocity", "method": {"name": "r²SCAN", "program": "The DFT code and BoltzTraP2 26.3.1", "known_error": "In our tests on 28 metals, its plasma frequencies missed the measured ones by 13% in the median and were mostly too high, most of all in the magnets Fe and FeSn, at 1.7 and 2.6 times the measured."}, "notes": ["BoltzTraP2 interpolated the bands from 195 irreducible k-points. The sums over the Fermi surface are at 300 K, without spin–orbit coupling. The plasma frequency is Drude's, unscreened. All electrons are taken to have one mean free path λ, which isn't calculated. Correlations that make electrons heavier are left out.", "These are the figures of the magnetic order that is given, and can change much with that order."], "caution": "The crystal's structure or ground state is in some doubt; see the notes after the results.", "structure": {"cell": {"a": 8.435}, "sites": [["Zr", "12e", 0.2809, 0, 0], ["Ni", "24h", 0, 0.3357, 0.3357], ["Si", "8c", 0.25, 0.25, 0.25]], "relaxed_in": "r²SCAN", "starting_structure": "a calculated one from the Alexandria database"}, "values": {"plasma_frequency_eV": 2.28, "rms_fermi_velocity_1e5_m_per_s": 1.84, "resistivity_times_mean_free_path_1e-16_ohm_m2": 19.6, "spin_polarisation_of_current_percent": -9}, "ground_state": {"method": "r²SCAN", "program": "dft", "energy_above_hull_meV_per_atom": 10, "magnetic_order": "ferromagnetic", "kind_of_order_is_decided_in_this_method": false}, "notes_on_the_results": {"notes": ["The mean plasma frequency is 1.53 eV for the majority spin and 1.69 eV for the minority spin, which add in squares. In these sums the two spins have 0.55 and 0.25 states per eV and atom, with root-mean-square velocities of 1.50 and 2.41 × 10⁵ m/s. With one relaxation time, the current's spin polarisation is 9%, in favour of the minority spin.", "The remaining notes are on the crystal's structure and ground state.", "The magnetic order is undecided, since the lowest states are too close to rank with confidence. DFT often gives a metal weak moments that the real one lacks, so this one's may not be real."]}, "run_times": {"this_property": ["r²SCAN single point with band energies, 10 runs (22 atoms, 7×7×7 k-mesh, spin-polarised): from 18 s (bands at 35 k-points) to 2.1 min (bands at 160 k-points) on 16 vCPUs, summing to 10 min.", "BoltzTraP2, band interpolation and Boltzmann transport, 4 runs (22 atoms): from 6 s (29 bands, 20 irreducible k-points) to 8 s (31 bands, 195 irreducible k-points) on 4 vCPUs (AMD EPYC), summing to 27 s.", "Together these used 2.8 vCPU-hours."]}}